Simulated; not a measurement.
{"formula": "LiPuCl5", "space_group": "C2/c", "property": "magnetic ground state among collinear orders", "method": {"name": "r²SCAN+U (U = 1 eV on Pu)", "program": "dft", "known_error": "Our tests don't give its error for the magnetic order of a compound of Np or Pu, and it can choose the wrong order, or give one to a crystal that really has none."}, "notes": ["The moments are spins alone, and a site's is that within a sphere whose radius is about 0.4 of its atom's shortest bond.", "A label such as Cl2 counts that element's sites, in the structure's order.", "The values with spin–orbit coupling rest on a further run, with no atom moved and the spins started along c. All the others leave it out. A small change in an actinide's spin doesn't show that the coupling matters little.", "The moments on plutonium are the spins alone, without the orbital moment, which opposes the spin and is usually as large or larger. The real moments on plutonium, and their order, may be quite different, or they may vanish."], "caution": "Some of these results are doubtful; see the notes after them.", "values": {"magnetic_order": "ferromagnetic", "kind_of_order_is_decided_in_this_method": false, "net_moment_μB_per_formula_unit": 4.0, "magnetisation_T": 0.22, "site_moments_μB": {"Pu": 3.86, "Cl2": -0.03}, "with_spin_orbit": {"sizes_of_spin_moments_μB": {"Pu": 3.67}, "net_spin_moment_μB_per_formula_unit": 3.86}, "without_it_on_the_same_k_points": {"sizes_of_spin_moments_μB": {"Pu": 3.86}, "net_spin_moment_μB_per_formula_unit": 4.0}, "list_of_orders": [{"order": "parallel spins", "energy_meV_per_magnetic_atom": 0}, {"order": "spins opposed in none of the Pu–Pu pairs at 5.22 Å, all at 6.85 Å and all at 7.05 Å", "energy_meV_per_magnetic_atom": 0.1}, {"order": "spins opposed in none of the Pu–Pu pairs at 5.22 Å, half at 6.85 Å and half at 7.05 Å", "energy_meV_per_magnetic_atom": 0.1}, {"order": "spins opposed in half of the Pu–Pu pairs at 5.22 Å, half at 6.85 Å and none at 7.05 Å", "energy_meV_per_magnetic_atom": 1.9}, {"order": "spins opposed in all of the Pu–Pu pairs at 5.22 Å, all at 6.85 Å and none at 7.05 Å", "energy_meV_per_magnetic_atom": 3.7}]}, "structure": {"cell": {"a": 10.42, "b": 9.506, "c": 9.861, "beta": 118.09}, "sites": [["Li", "4e", 0, 0.1352, 0.25], ["Pu", "4c", 0.25, 0.25, 0], ["Cl", "4e", 0, 0.678, 0.25], ["Cl", "8f", 0.1191, 0.2971, 0.1606], ["Cl", "8f", 0.1645, -0.0076, 0.9691]], "relaxed_in": "r²SCAN+U (U = 1 eV on Pu)", "starting_structure": "a calculated one from the Alexandria database"}, "ground_state": {"method": "r²SCAN+U", "program": "dft", "energy_above_hull_meV_per_atom": 34}, "notes_on_the_results": {"notes": ["By their coarse meshes of k-points, the list's energies can be several meV off.", "The magnetic order is undecided, since the lowest states are too close to rank with confidence. One of them has opposed spins and no net moment, and the values are for another. The pairs that Cl bridges at over 140° are Pu–Cl–Pu at 5.22 Å (151°).", "This is the lowest state found from eight collinear starts. The list's distances and energies, per Pu, are from rougher runs with fewer k-points, on the structure relaxed from parallel spins. With the full k-points, and relaxed only where that promised a gain, the best other state lies 0.2 meV per Pu higher. The gap depends on the order: in r²SCAN+U and on the same k-points, another state, with opposed spins and no net moment, has a gap that is 0.12 eV wider. In the rougher runs, an opposed order at +2.0 meV per Pu has a gap in r²SCAN+U that is 0.19 eV wider than parallel spins'. The list leaves out further states, from +2.0 up.", "The electrons with a U may settle in several states, and this is the lowest that a search found in this cell."]}}